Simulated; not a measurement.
{"formula": "SbI3", "space_group": "R-3", "property": "an insulator's quasiparticle gap, as photoemission measures it", "method": {"name": "G₀W₀, starting from the crystal as relaxed in r²SCAN+rVV10", "program": "dft", "settings": {"start": "PBE"}, "as_run": ["G₀W₀ from PBE, by the DFT code, on the structure that r²SCAN+rVV10 relaxed in the DFT code, with the screening's full dependence on frequency and without spin–orbit coupling or phonons."], "by_quantity": ["band gap, least direct gap: G₀W₀ from PBE"], "in_general": "One step of many-body perturbation theory corrects a starting functional's band edges for screened exchange and correlation. Excitons, phonons and spin–orbit coupling, which usually lower absorption edges, are left out. Started from r²SCAN it averaged 0.1 eV above 24 simple solids' measured gaps, and started from HSE06 0.3, scattering by 0.2. From r²SCAN, shallow filled d levels left gaps too narrow, by 1.4 eV in CuCl and 0.5 in ZnO, probably partly because our basis is incomplete. The DFT code calculates the quasiparticle levels. Our own scripts extrapolate them in plane waves and k-points, interpolate the corrections onto the crystal's denser bands, and for heavy atoms may estimate spin–orbit coupling from its effect in r²SCAN.", "caveats": ["One step of GW depends on its start. From PBE it usually leaves gaps too narrow, most with shallow filled d levels, or where it more than doubles PBE's gap."]}, "notes": ["G₀W₀ from PBE, by the DFT code, on the structure that r²SCAN+rVV10 relaxed in the DFT code, with the screening's full dependence on frequency and without spin–orbit coupling or phonons."], "structure": {"cell": {"a": 7.423, "c": 20.701}, "sites": [["Sb", "6c", 0, 0, 0.1683], ["I", "18f", 0.0057, 0.3366, 0.919]], "relaxed_in": "r²SCAN+rVV10", "starting_structure": "a measured one from the Crystallography Open Database"}, "values": {"band_gap_by_G₀W₀_from_PBE_in_eV": 2.87, "least_direct_gap_by_G₀W₀_from_PBE_in_eV": 2.87, "excess_of_the_least_direct_gap_over_the_band_gap_by_G₀W₀_from_PBE_in_eV": 0}, "notes_on_the_results": {"notes": ["Band gap by G₀W₀: 2.87 eV, direct, at the zone-boundary point k = (0, 0, 1.5). Other k-points, in another valley or along a flat band, lie so near an edge in energy that whether the gap is direct is too close to tell. Taken at face value, the valence band is 0.04 eV lower at a point near k = (0.14, 0.14, 0.75) than at the zone-boundary point k = (0, 0, 1.5), and the conduction band is 0.01 eV higher at a point near k = (0.14, 0.14, 0.25) than at the zone-boundary point k = (0, 0, 1.5). In r²SCAN+rVV10 the conduction-band bottom is at a point near k = (0.16, 0.15, 0.24), where G₀W₀'s band is too near its own bottom to tell which is lower. Here k is in the reciprocal axes of the conventional cell.", "In PBE, G₀W₀'s two edge states lie 2.07 eV apart. With bare exact exchange in place of PBE's exchange and correlation they would lie 7.3 eV apart, so screening takes back 4.4 eV. The quasiparticles' weights Z are 0.75 at the top and 0.76 at the bottom.", "Convergence: 16 k-points, with the screening and the empty bands cut off at 100 eV, give an unconverged 2.80 eV. Extrapolating the mesh, from 8 and 16 points, changes that by 0.00 eV. Extrapolating the basis, by runs with harder PAW files and cutoffs of up to 260 eV on a coarser mesh, and by a remainder that is fitted to higher cutoffs in small cells, changes it by +0.08 eV. The numerical error is about ±0.05 eV, mostly from the basis.", "Spin–orbit coupling narrows r²SCAN's gap by 0.42 eV."], "on_the_method": {"caveats": ["The numerical error is about ±0.05 eV, mostly from the basis."], "uncertainty_of_the_calculation": {"band gap": "0.05 eV"}}}, "run_times": {"this_calculation": ["G₀W₀@PBE quasiparticle energies with their ground state, 3 runs (8 atoms): from 46 s (4 k-points, 814 bands, 100 eV screening cutoff) to 2.5 min (2×2×2 k-mesh, 814 bands, 100 eV screening cutoff) on 4 vCPUs (AMD EPYC), summing to 4.8 min.", "G₀W₀@PBE quasiparticle energies with their ground state, 2 runs (8 atoms): 2.5 min (16 k-points, 814 bands, 100 eV screening cutoff) and 2.6 min (4 k-points, 1,657 bands, 165 eV screening cutoff) on 16 vCPUs (Intel Xeon).", "G₀W₀@PBE quasiparticle energies with their ground state (8 atoms, 4 k-points, 3,206 bands, 260 eV screening cutoff): 8.3 min on 60 vCPUs (AMD EPYC).", "r²SCAN+rVV10 single point with band energies (8 atoms, 3×3×3 k-mesh, bands at 2 k-points): 12 s on 4 vCPUs (AMD EPYC).", "r²SCAN single point, 2 runs (8 atoms): 3 s (3×3×3 k-mesh) and 8 s (5×5×5 k-mesh) on 4 vCPUs (AMD EPYC).", "r²SCAN single point with band energies, 4 runs (8 atoms, 3×3×3 k-mesh): from 4 s (bands at 4 k-points) to 14 s (bands at 51 k-points) on 4 vCPUs (AMD EPYC), summing to 35 s.", "r²SCAN+SOC single point with band energies (8 atoms, 3×3×3 k-mesh, with a search for the band edges over many further k-points): 2.9 min on 16 vCPUs (AMD EPYC).", "Together these used 11 vCPU-hours."]}}